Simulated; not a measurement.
{"formula": "La2WO6", "space_group": "P2_12_12_1", "property": "Bader charges", "method": {"name": "r²SCAN, with Bader's analysis of the density", "program": "our DFT code", "known_error": "In our tests on over 100 crystals, our DFT code's and VASP's mean charges of an element differed by 0.01 e in the median, and by about 0.3 e at most, in perchlorates, where our DFT code's match a calculation with all the electrons."}, "notes": ["Sites are numbered by element in the order of the structure's list, and are given only where an element's atoms differ by 0.05 e or more.", "A Bader charge is not an oxidation state: in a salt it's usually smaller, and in an alloy it also counts how the atoms share the space.", "Our own script averages the atoms' charges, and gives any maximum of the density on a bond between two like atoms of a non-metal or metalloid to those atoms.", "The values leave out spin–orbit coupling.", "The remaining notes are on the crystal's structure and ground state.", "A crystal with this formula and space group has been made, but this one began from another, predicted structure, and needn't have the same arrangement of atoms.", "In a wide-gap oxide of Ti, V, Nb, Ta, Mo or W, the gap in r²SCAN is typically 0 to 15% below the measured edge of absorption, by our tests."], "caution": "The crystal's structure or ground state is in some doubt; see the notes after the results.", "values": {"mean_charges_e": {"La": 2.22, "W": 3.1, "O": -1.26}, "charges_of_unlike_sites_e": {"La1": 2.23, "La2": 2.17, "La3": 2.27, "La4": 2.2, "O1": -1.23, "O2": -1.23, "O3": -1.26, "O4": -1.33, "O5": -1.31, "O6": -1.25, "O7": -1.23, "O8": -1.16, "O9": -1.24, "O10": -1.31, "O11": -1.24, "O12": -1.29}, "mean_basin_volumes_Å3": {"La": 18.7, "W": 9.0, "O": 14.7}}, "structure": {"cell": {"a": 5.468, "b": 9.042, "c": 21.733}, "sites": [["La", "4a", 0.0032, 0.239, 0.2993], ["La", "4a", 0.0362, 0.7493, 0.9326], ["La", "4a", 0.0326, 0.0865, 0.0653], ["La", "4a", 0.071, 0.113, 0.8357], ["W", "4a", 0.0108, 0.4876, 0.8123], ["W", "4a", 0.0574, 0.482, 0.0576], ["O", "4a", 0.1036, 0.823, 0.4032], ["O", "4a", 0.124, 0.843, 0.6345], ["O", "4a", 0.1691, 0.628, 0.7573], ["O", "4a", 0.18, 0.1016, 0.3808], ["O", "4a", 0.2067, 0.1274, 0.6419], ["O", "4a", 0.1894, 0.0434, 0.4976], ["O", "4a", 0.2136, 0.3363, 0.7815], ["O", "4a", 0.2297, 0.3327, 0.0199], ["O", "4a", 0.2415, 0.982, 0.7477], ["O", "4a", 0.2661, 0.6122, 0.0047], ["O", "4a", 0.2295, 0.454, 0.6199], ["O", "4a", 0.2595, 0.5589, 0.8702]], "relaxed_in": "r²SCAN", "starting_structure": "a calculated one from the Alexandria database"}, "ground_state": {"method": "r²SCAN", "program": "our DFT code", "energy_above_hull_meV_per_atom": 16, "magnetic_order": "none"}, "notes_on_the_results": {"notes": ["The remaining notes are on the crystal's structure and ground state.", "The crystal lies 16 meV per atom above another structure of this formula, one from the Materials Project in space group P2_12_12_1 too but with its atoms arranged differently."]}, "run_times": {"this_property": ["Our DFT code, r²SCAN single point with Bader charges (72 atoms, 40 k-points): 2.6 min on 16 vCPUs (Intel Xeon)."]}}